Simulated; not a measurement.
{"formula": "AgBi5S8", "space_group": "F-43m", "property": "band gap", "method": {"name": "HSE06, without phonons or spin–orbit coupling, but for the values that name the coupling", "program": "dft", "known_error": "In our tests on 56 compounds of Tl, Pb or Bi, HSE06 without spin–orbit coupling missed the measured gap by 0.5 eV on average, and was usually too wide."}, "notes": ["HSE06's band edges were sought on its k-mesh, at points where the ground state's bands lie at or near their edges, and where its own levels pointed to a narrower gap. So a place that symmetry doesn't fix is usually taken from those bands, and is only rough.", "The change that spin–orbit coupling makes to the gap is from HSE06 made self-consistent with it.", "In our tests on 16 gaps under 4 eV, HSE06 with the coupling was 0.2 eV narrower than measured on average, and it can be 1 eV narrower in an ionic crystal.", "Coordinates of k are in the reciprocal axes of the conventional cell."], "values": {"band_gap_eV": 2.09, "gap_type": "indirect", "valence_top_at": "near k = (0.6, 0.5, 0)", "conduction_bottom_at": "X", "least_direct_gap_eV": 2.21, "least_direct_gap_at": "L", "band_gap_with_spin_orbit_eV": 1.48, "least_direct_gap_with_spin_orbit_eV": 1.65}, "structure": {"cell": {"a": 11.561}, "sites": [["Ag", "4a", 0, 0, 0], ["Bi", "4c", 0.25, 0.25, 0.25], ["Bi", "16e", 0.6295, 0.6295, 0.6295], ["S", "16e", 0.3829, 0.3829, 0.3829], ["S", "16e", 0.87, 0.87, 0.87]], "relaxed_in": "r²SCAN+rVV10", "starting_structure": "a calculated one from the Alexandria database"}, "ground_state": {"method": "r²SCAN+rVV10", "program": "dft", "energy_above_hull_meV_per_atom": 65, "band_gap_eV": 1.74, "band_gap_with_spin_orbit_eV": 1.19, "magnetic_order": "none"}, "run_times": {"this_property": ["HSE06 single point with band energies, 2 runs (14 atoms): 14 s (2×2×2 k-mesh, bands at 2 k-points) and 44 s (3×3×3 k-mesh, bands at 5 k-points) on 16 vCPUs (AMD EPYC).", "HSE06+SOC single point with band energies (14 atoms, 2×2×2 k-mesh, bands at 2 k-points): 2.1 min on 16 vCPUs (AMD EPYC).", "Together these used 49 vCPU-minutes."]}}